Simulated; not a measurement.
{"formula": "Na2Ga2GeO6", "space_group": "C2/m", "property": "point defect", "of": {"defect": "N on O's site", "site": ["O", "4i", 0.254, 0, 0.3145]}, "method": {"name": "HSE06 supercell at one k-point, with the atoms held where r²SCAN left them after a search in PBEsol, and corrected for its size", "program": "VASP 6.6.1, with our DFT code for the band gap and the permittivities, and pydefect 0.10.1 for the correction"}, "notes": ["Each charge's spin was chosen at a k-point that splits degenerate levels, and in PBEsol unless another came close there, so a higher one may be the true one. Only the nearest neighbours are listed, so longer bonds may be left out.", "The remaining notes are on the crystal's structure and ground state.", "The gap in r²SCAN is typically 20 to 30% too narrow, by our tests."], "caution": "Some of these results are doubtful; see the notes after them.", "values": {"host_band_gap_eV": 5.15, "stable_charges": [1, 0, -1], "transition_levels": [{"charges": "+1/0", "above_valence_band_eV": 0.92, "below_conduction_band_eV": 4.23}, {"charges": "0/-1", "above_valence_band_eV": 2.21, "below_conduction_band_eV": 2.94}]}, "structure": {"cell": {"a": 5.074, "b": 8.725, "c": 5.719, "beta": 107.57}, "sites": [["Na", "4g", 0, 0.1696, 0], ["Ga", "4h", 0, 0.3344, 0.5], ["Ge", "2c", 0, 0, 0.5], ["O", "4i", 0.254, 0, 0.3145], ["O", "8j", 0.222, 0.1626, 0.6887]], "relaxed_in": "r²SCAN", "starting_structure": "a calculated one from the Alexandria database"}, "ground_state": {"method": "r²SCAN", "program": "our DFT code", "energy_above_hull_meV_per_atom": 12, "magnetic_order": "none"}, "notes_on_the_results": {"notes": ["Charges from +1 to −1 were calculated, in a supercell of 88 atoms whose images lie 10.1 Å apart. There, at one mean-value k-point, away from Γ, VASP relaxed ten defect structures with PBEsol, and then, with r²SCAN, the best at each charge that the defect held. A relaxation stops, often at its first step in the second functional, once it is predicted to gain under 4 meV more in the first or 8 meV in the second, and that gain is counted. One that runs out of steps may have up to 50 meV left. The size correction (after Kumagai and Oba) uses a static permittivity of 5.2 to 11.1 by axis. Of two sites it is on the one that is lowest at a charge of −1, by 0.12 eV in PBEsol. Its other charges were started only there, and on another site its levels may differ.", "VASP then ran HSE06 on three of the defect's structures and on the perfect cell, with the atoms held. Those are the states that were stable in r²SCAN or might become so, and the hybrid hasn't tested any other charge. The valence-band top is the perfect cell's highest level, moved by r²SCAN's step from its k-point to the true top, and the gap of 5.2 eV is HSE06's by our DFT code.", "As the Fermi level rises through the gap, the defect's charge goes from +1 to 0, then −1. (+1/0) lies 0.92 eV above the valence-band top and 4.23 eV below the conduction-band bottom. (0/−1) lies 2.21 eV above the valence-band top and 2.94 eV below the conduction-band bottom.", "Counting from the valence-band top, the study from r²SCAN's energies, in the same gap, has (+1/0) at 1.05 eV; (0/−1) at 2.29 eV.", "At a charge of −1, it has 1 Ge at 1.87 Å, 2 Ga at 1.94 Å and 2 Na at 2.36 Å, where O had 1 Ge at 1.90 Å, 2 Ga at 1.99 Å and 2 Na at 2.38 Å. At a charge of 0, with one unpaired electron and 72% of the atoms' spin on one N, it has 1 Ge at 1.91 Å, 2 Ga at 1.97 Å and 2 Na at 2.49 Å, where O had 1 Ge at 1.90 Å, 2 Ga at 1.99 Å and 2 Na at 2.38 Å. At a charge of +1, with two unpaired electrons and 63% of the atoms' spin on one N, it has 1 Ge at 1.95 Å, 2 Ga at 2.06 Å and 2 Na at 2.53 Å, where O had 1 Ge at 1.90 Å, 2 Ga at 1.99 Å and 2 Na at 2.38 Å.", "HSE06 often makes so wide a gap too narrow, by a few tenths of an eV or, in the widest, by over 2 eV, so levels may lie further from one edge or both than is given, and one just inside the true gap may be missed."], "on_the_method": {"known_error": "Only two deep acceptors' levels were checked, which were 0.06 and 0.13 eV deeper than measured."}}, "run_times": {"this_property": ["Our DFT code, r²SCAN single point (11 atoms, 84 k-points): 10 s on 4 vCPUs (Intel Xeon).", "Our DFT code, HSE06 single point with band energies (11 atoms, 45 k-points, bands at 3 k-points): 18 s on 16 vCPUs (AMD EPYC).", "Our DFT code, r²SCAN single point with band energies (11 atoms, 180 k-points, bands at 4 k-points): 20 s on 4 vCPUs (Intel Xeon).", "Our DFT code, r²SCAN DFPT Γ-point phonons, permittivity and Born charges with their ground state (11 atoms, 84 k-points, further k-points of its own for the field's response): 32 s on 16 vCPUs (Intel Xeon).", "pydefect, finite-size charge corrections, 12 runs: 2 to 4 s each on 4 vCPUs, summing to 32 s.", "Its runs, timed or not, include those on the perfect crystal, and the semilocal search for the defect's structures."]}}